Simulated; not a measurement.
{"formula": "Ce2Ir3Cu", "space_group": "R-3m", "property": "orbital make-up of the electronic states", "method": {"name": "r²SCAN, with Löwdin's projections of the states", "program": "our DFT code", "known_error": "In our tests on 61 crystals, our DFT code and VASP agreed within 0.05 eV on a centre and 1 point on a share nine times in ten, but another choice of orbitals often changes a share by 10 to 60% of itself, and typically moves a centre by 0.1 eV, or by 0.3 for an early metal's d and 0.7 for a metal's p."}, "notes": ["Our DFT code projects the states on free atoms' orbitals, made orthogonal by Löwdin's method, and our own script averages over energy, so counts and shares are approximate.", "A shell's centre is the mean energy of the middle 80% of its filled states, over all its element's atoms, and its marks are the means around their 10% and 90% points. Its count includes its share of the bonds, so a formally empty shell has one too.", "Energies are from the Fermi level, and states are counted down to −12 eV, or −17 for Ce 5d. A shell may have gaps between its marks, so its centre is a mean and needn't be a level. Weight in a distant band can pull a mark far out, and the centre too.", "Densities of states are of both spins, and are converged to about 5%, except beside narrow peaks and in dips. Those at the Fermi level are averaged over about 0.1 eV, so beside a steep edge they take in its tail.", "The rest of the states lies in shells that aren't named, such as most elements' outer s, or in no orbital, as between the atoms. Most metals' empty p shells aren't projected on, so their neighbours' counts and shares take in part of that weight.", "The d shell of Ce is wide enough to take in part of the neighbours' states, so its weight in the filled states and at the Fermi level can be too high.", "These states are calculated without spin–orbit coupling, which would split Ce 4f and Ir 5d.", "The remaining notes are on the crystal's structure and ground state.", "r²SCAN leaves the 4f electron of trivalent Ce at the Fermi level, which can make an insulator a metal. A partly filled 4f shell has several states in r²SCAN, and a calculation can end in one that is up to 0.1 eV per atom above the lowest."], "values": {"filled_shells": {"Ce 5d": {"electrons_per_atom": 2.5, "centre_eV": -3.01, "lower_mark_eV": -5.5, "upper_mark_eV": -0.4}, "Ce 4f": {"electrons_per_atom": 1.1, "centre_eV": -1.07, "lower_mark_eV": -3.4, "upper_mark_eV": -0.1}, "Ir 5d": {"electrons_per_atom": 7.9, "centre_eV": -2.96, "lower_mark_eV": -5.0, "upper_mark_eV": -1.0}, "Cu 3d": {"electrons_per_atom": 9.6, "centre_eV": -3.4, "lower_mark_eV": -4.6, "upper_mark_eV": -1.9}}, "states_at_the_fermi_level_per_eV_per_atom": 1.08, "mean_states_per_eV_per_atom_in_ranges_from_the_fermi_level": {"−1.5 to 0 eV": 0.85, "−0.3 to 0 eV": 1.09, "0 to 0.3 eV": 1.66, "0 to 1.5 eV": 3.22}, "shares_at_the_fermi_level_percent": {"Ce 4f": 48, "Ce 5d": 17, "Ir 5d": 16, "Cu 3d": 3, "the rest": 15}, "states_at_the_fermi_level_per_eV_per_atom_of_its_element": {"Ce 5d": 0.56, "Ce 4f": 1.56, "Ir 5d": 0.35, "Cu 3d": 0.18}}, "structure": {"cell": {"a": 5.485, "c": 12.139}, "sites": [["Ce", "6c", 0, 0, 0.3761], ["Ir", "9d", 0.5, 0, 0.5], ["Cu", "3a", 0, 0, 0]], "relaxed_in": "r²SCAN", "starting_structure": "a calculated one from the Alexandria database"}, "ground_state": {"method": "r²SCAN", "program": "our DFT code", "energy_above_hull_meV_per_atom": 13, "magnetic_order": "none"}, "notes_on_the_results": {"notes": ["Within 1.5 eV of the Fermi level the density of states, per eV and atom and averaged over about 0.1 eV, is highest (7.31) at +0.80 eV. It stays above half of that from +0.33 to +0.97 eV. Within 1.5 eV of the Fermi level it is lowest (0.48) at −1.15 eV."]}, "run_times": {"this_property": ["Our DFT code, r²SCAN single point with density of states (6 atoms, 8×8×8 k-mesh, 15×15×15 k-mesh for the density of states): 24 s on 16 vCPUs (Intel Xeon)."]}}